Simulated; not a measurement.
{"formula": "LiBaGaO3", "space_group": "Cmcm", "property": "relaxed structure and formation energy", "method": {"name": "r²SCAN", "program": "dft", "known_error": "On oxides and halides in our tests, it missed measured formation enthalpies by 0.07 eV per atom and volumes by 1% on average. Its competing phases and elements may have used any of our builds. Put on one zero, their energies agreed within 0.13 meV per atom in nine of ten, but about one magnetic run in fifty ended in another state."}, "notes": ["A learned potential took the relaxation's first steps, and DFT finished it. No distortion of lower symmetry was looked for, except any that an order of spins or orbitals brings, so the crystal may be unstable against one.", "The hull is built from a list of measured and predicted phases of these elements, in the same method. Most of those were relaxed by a learned potential and then loosely by DFT, which in a few left the potential's cell as it was.", "A label such as O1 counts that element's sites, in the structure's order.", "The formation energy is relative to bcc Li, bcc Ba, α-Ga and O₂ molecules.", "Our list of phases has no other structure of this formula, so none was compared.", "The gap in r²SCAN is typically 20 to 30% too narrow, by our tests."], "values": {"formation_energy_eV_per_atom": -2.412, "energy_above_hull_meV_per_atom": 32, "cohesive_energy_eV_per_atom": 4.91, "band_gap_eV": 3.98, "gap_is_direct": true, "least_direct_gap_eV": 3.98, "density_g_per_cm3": 5.75, "volume_Å3_per_atom": 12.62, "magnetic_order": "none", "dimensions_of_bonding": 3, "is_polar": false, "nearest_neighbours_Å": {"Ga–O": 1.87, "Li–O": 1.94, "Ba–O": 2.75}, "neighbours": {"Li": "5 O (1 at 1.94 and 4 at 2.11 Å) [LiO₅ square pyramid]", "Ba": "12 O at 2.75 to 3.35 Å, 3 Li (1 at 2.97 and 2 at 3.14 Å) and 3 Ga (2 at 3.27 and 1 at 3.28 Å) [distorted BaO₁₂ cuboctahedron]", "Ga": "5 O (1 at 1.87 and 4 at 1.96 Å) [GaO₅ square pyramid]", "O1": "1 Ga at 1.87 Å, 1 Li at 1.94 Å and 4 Ba (2 at 2.75 and 2 at 2.76 Å)", "O2": "2 Ga at 1.96 Å, 2 Li at 2.11 Å and 4 Ba (2 at 3.02 and 2 at 3.35 Å)"}, "shortest_distances_of_other_pairs_Å": {"Ga–Ga": 2.91, "Li–Ga": 3.02, "Li–Li": 3.07, "Ba–Ba": 3.91}, "lowest_mixture_of_other_formulas": [{"formula": "LiBa2GaO4", "space_group": "P2_1/m", "share_of_atoms": 0.667, "formation_energy_eV_per_atom": -2.557, "structure_is_by_analogy": true}, {"formula": "LiGaO2", "space_group": "Pna2_1", "share_of_atoms": 0.333, "formation_energy_eV_per_atom": -2.217, "structure_is_from": "the Materials Project"}], "energy_above_that_mixture_meV_per_atom": 32}, "structure": {"cell": {"a": 5.522, "b": 10.061, "c": 5.452}, "sites": [["Li", "4c", 0, 0.07, 0.25], ["Ba", "4c", 0, 0.7749, 0.25], ["Ga", "4c", 0, 0.4492, 0.25], ["O", "4c", 0, 0.2631, 0.25], ["O", "8e", 0.2629, 0, 0]], "relaxed_in": "r²SCAN", "before_relaxation": {"source": "a calculated one from the Alexandria database", "space_group": "Cmcm", "cell": {"a": 5.593, "b": 10.256, "c": 5.52}, "sites": [["Li", "4c", 0, 0.0704, 0.25], ["Ba", "4c", 0, 0.7754, 0.25], ["Ga", "4c", 0, 0.449, 0.25], ["O", "4c", 0, 0.264, 0.25], ["O", "8e", 0.2621, 0, 0]]}}, "notes_on_the_results": {"notes": ["Through its 5 O, Li shares faces with 5 Ba, edges with 2 Li and 2 Ga, and corners with 4 Ba and 5 Ga. Through its 12 O, Ba shares faces with 5 Li, 4 Ba and 5 Ga, edges with 8 Ba, and corners with 4 Li, 4 Ba and 4 Ga. Through its 5 O, Ga shares faces with 5 Ba, edges with 2 Li and 2 Ga, and corners with 5 Li and 4 Ba.", "No moments survive from a start with parallel spins.", "The band gap is direct, at the zone-boundary point k = (0, 1, 0). The valence bands are as high at Γ, to within 0.01 eV. Here k is in the reciprocal axes of the conventional cell."]}, "run_times": {"relaxation_and_ground_state": ["The learned potential PET-MAD, first guess at the structure, which DFT may not use (12 atoms): 15 s on 4 vCPUs (AMD EPYC).", "r²SCAN single point, 2 runs (12 atoms): 14 s (72 k-points, spin-polarised) and 16 s (256 k-points) on 4 vCPUs (Intel Xeon).", "r²SCAN relaxation (12 atoms, 72 k-points, 6 steps): 14 s on 4 vCPUs (Intel Xeon).", "r²SCAN single point with band energies, 2 runs (12 atoms, 72 k-points): 10 s (bands at 17 k-points) and 16 s (bands at 85 k-points) on 4 vCPUs (Intel Xeon).", "Together these used 5.7 vCPU-minutes."]}}